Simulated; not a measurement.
{"formula": "SrAl4O7", "space_group": "C2/c", "property": "core-level shift in X-ray photoemission", "of": {"line": "Al 2p", "reference": "aluminium, in space group 225"}, "method": {"name": "r²SCAN without spin–orbit coupling, with a core electron taken out of one atom in a supercell of 48 atoms, and the valence electrons relaxed (ΔSCF). Our own script subtracts the reference crystal's result", "program": "VASP 6.6.1, with our DFT code and pydefect 0.10.1 for a charged supercell's images", "known_error": "In our tests on 16 lines of oxides with a gap, 11 shifts were 0.4 to 1.5 eV above the measured ones, by 1.1 on average, and the others, which were Ti's and those of the narrow-gap Bi₂O₂Se, were up to 0.8 below them."}, "notes": ["The hole leaves the supercell charged. The screening part includes a correction of +0.90 eV for its periodic images, with the electrons' permittivity of 2.6 to 2.7 that our DFT code gives in r²SCAN.", "Where Al is bonded to oxygen or fluorine, as here, its line is less sure than usual. In our tests on oxides, a second code's shifts differed from VASP's by 0.3 to 0.5 eV.", "Counted from the valence band's top, as the known error's measurements of such crystals are too, a shift tells as much of that top as of the atom's charge. Counted from the Fermi level, as most spectra are, the line would lie higher by up to that top's real distance from the conduction band. The top is r²SCAN's, whose error differs between kinds of state, so a small shift between two crystals with unlike tops may be the functional's.", "The sites of Al are numbered as the structure lists them, and a value without a site is the mean over its atoms.", "A positive shift is a higher binding energy than the reference's. The initial-state part is from the level's depth in the ground state, and the screening part is positive where the hole is screened less well than in the reference. Satellites, vibrations and surfaces are left out.", "The level's depth is from the crystal's own cell, and the screening part from two runs of the supercell with the same settings, with the hole and without. There the hole's atom is a species of its own, and the others may have softer PAW files.", "The reference was calculated at its measured structure.", "The remaining notes are on the crystal's structure and ground state.", "The gap in r²SCAN is typically 20 to 30% too narrow, by our tests."], "structure": {"cell": {"a": 13.058, "b": 9.03, "c": 5.549, "beta": 106.17}, "sites": [["Sr", "4e", 0, 0.1894, 0.25], ["Al", "8f", 0.1214, 0.4402, 0.7654], ["Al", "8f", 0.1686, 0.0867, 0.7941], ["O", "4e", 0, 0.4749, 0.25], ["O", "8f", 0.119, 0.0377, 0.045], ["O", "8f", 0.1249, 0.259, 0.6704], ["O", "8f", 0.1903, 0.445, 0.097]], "relaxed_in": "r²SCAN", "starting_structure": "a measured one from the Crystallography Open Database"}, "values": {"binding_energy_from_the_valence_band_top_eV": 72.04, "binding_energy_shift_eV": -0.66, "initial_state_part_eV": -3.44, "screening_part_eV": 2.78, "binding_energy_from_the_valence_band_top_by_site_eV": {"Al1": 72.18, "Al2": 71.91}, "binding_energy_shift_by_site_eV": {"Al1": -0.52, "Al2": -0.8}, "initial_state_part_by_site_eV": {"Al1": -3.3, "Al2": -3.58}, "screening_part_by_site_eV": {"Al1": 2.78, "Al2": 2.78}, "counted_from": "the valence band's top", "reference_counted_from": "the Fermi level"}, "ground_state": {"method": "r²SCAN", "program": "our DFT code", "energy_above_hull_meV_per_atom": 12, "magnetic_order": "none"}, "run_times": {"this_property": ["Our DFT code, r²SCAN DFPT permittivity and Born charges with their ground state (24 atoms, 32 k-points, 64-point k-mesh for the field's response in a reduced basis): 56 s on 16 vCPUs (AMD EPYC).", "pydefect, image-charge correction: 2 s on 4 vCPUs (Intel Xeon).", "Its runs, timed or not, include those on its reference."]}}